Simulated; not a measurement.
{"formula": "Sr2SnF8", "space_group": "Cm", "property": "relaxed structure and formation energy", "method": {"name": "r²SCAN", "program": "dft", "known_error": "On oxides and halides in our tests, it missed measured formation enthalpies by 0.07 eV per atom and volumes by 1% on average. Its competing phases and elements may have used any of our builds. Put on one zero, their energies agreed within 0.13 meV per atom in nine of ten, but about one magnetic run in fifty ended in another state."}, "notes": ["A learned potential took the relaxation's first steps, and DFT finished it. No distortion of lower symmetry was looked for, except any that an order of spins or orbitals brings, so the crystal may be unstable against one.", "The values with spin–orbit coupling rest on a further run, with no atom moved. All the others leave it out.", "The hull is built from a list of measured and predicted phases of these elements, in the same method. Most of those were relaxed by a learned potential and then loosely by DFT, which in a few left the potential's cell as it was.", "A label such as F1 counts that element's sites, in the structure's order.", "The formation energy is relative to fcc Sr (ferromagnetic in r²SCAN, unlike the real metal; the moments lower that metal by about 8 meV per Sr atom), grey Sn and F₂ molecules.", "The gap of a halide in r²SCAN is typically 25 to 35% too narrow, by our tests."], "values": {"formation_energy_eV_per_atom": -3.545, "energy_above_hull_meV_per_atom": 36, "cohesive_energy_eV_per_atom": 4.81, "band_gap_eV": 5.31, "gap_is_direct": true, "least_direct_gap_eV": 5.31, "density_g_per_cm3": 5.03, "volume_Å3_per_atom": 13.38, "magnetic_order": "none", "formation_energy_with_spin_orbit_eV_per_atom": -3.543, "band_gap_with_spin_orbit_eV": 5.31, "least_direct_gap_with_spin_orbit_eV": 5.31, "dimensions_of_bonding": 3, "is_polar": true, "nearest_neighbours_Å": {"Sn–F": 1.98, "Sr–F": 2.47}, "neighbours": {"Sr": "9 F at 2.47 to 2.71 Å [1 more F at 3.10 Å]", "Sn": "7 F at 1.98 to 2.14 Å", "F1, F4 and F5": "1 Sn at 1.98 to 2.05 Å and 2 Sr at 2.50 to 2.66 Å", "F2": "2 Sn at 2.11 and 2.14 Å (142° apart)", "F3": "4 Sr at 2.47 to 2.71 Å"}, "shortest_distances_of_other_pairs_Å": {"Sr–Sn": 3.79, "Sr–Sr": 3.9}, "lowest_mixture_of_other_formulas": [{"formula": "SrSnF6", "space_group": "P4_2/m", "share_of_atoms": 0.727, "formation_energy_eV_per_atom": -3.335, "structure_is_from": "our own calculations"}, {"formula": "SrF2", "space_group": "Fm-3m", "share_of_atoms": 0.273, "formation_energy_eV_per_atom": -4.24, "structure_is_from": "the Materials Project"}], "energy_above_that_mixture_meV_per_atom": 36}, "structure": {"cell": {"a": 6.252, "b": 14.396, "c": 4.02, "beta": 125.55}, "sites": [["Sr", "4b", 0, 0.1691, 0], ["Sn", "2a", 0.4877, 0, 0.0624], ["F", "2a", 0.1696, 0, 0.0897], ["F", "2a", 0.6237, 0, 0.6804], ["F", "4b", 0.0042, 0.2716, 0.4955], ["F", "4b", 0.2699, 0.4039, 0.3077], ["F", "4b", 0.2839, 0.1106, 0.7415]], "relaxed_in": "r²SCAN", "before_relaxation": {"source": "a calculated one from the Alexandria database", "space_group": "Cm", "cell": {"a": 6.34, "b": 14.826, "c": 4.059, "beta": 125.36}, "sites": [["Sr", "4b", 0, 0.1679, 0], ["Sn", "2a", 0.4877, 0, 0.0585], ["F", "2a", 0.1718, 0, 0.0901], ["F", "2a", 0.6268, 0, 0.6826], ["F", "4b", 0.0075, 0.268, 0.5014], ["F", "4b", 0.2686, 0.4045, 0.3081], ["F", "4b", 0.2846, 0.1096, 0.739]]}}, "notes_on_the_results": {"notes": ["Through its 9 F, Sr shares faces with 2 Sr, edges with 4 Sr and 1 Sn, and corners with 3 Sr and 3 Sn. Through its 7 F, Sn shares edges with 2 Sr, and corners with 6 Sr and 2 Sn.", "Another structure of this formula, one from Alexandria in space group C2/m, lies 28 meV per atom below the crystal. That structure has a formation energy of −3.574 eV per atom and 15.8 Å³ per atom, and is listed with 11 atoms in its primitive cell. On its own mesh of k-points, that structure's gap is 5.5 eV in r²SCAN.", "No moments survive from a start with parallel spins.", "The band gap is direct, at Γ."]}, "run_times": {"relaxation_and_ground_state": ["The learned potential PET-MAD, first guess at the structure, which DFT may not use (11 atoms): 12 s on 4 vCPUs (Intel Xeon).", "r²SCAN single point, 3 runs (11 atoms): from 7 s (40 k-points) to 31 s (270 k-points) on 4 vCPUs (AMD EPYC), summing to 56 s.", "r²SCAN relaxation (11 atoms, 72 k-points, 5 steps): 18 s on 4 vCPUs (AMD EPYC).", "r²SCAN single point with band energies (11 atoms, 72 k-points, bands at 127 k-points): 11 s on 16 vCPUs (AMD EPYC).", "r²SCAN single point with band energies (11 atoms, 72 k-points, bands at 5 k-points): 10 s on 4 vCPUs (AMD EPYC).", "r²SCAN+SOC single point with band energies (11 atoms, 40 k-points, bands at 10 k-points): 8 s on 16 vCPUs (AMD EPYC).", "Together these used 11 vCPU-minutes."]}}